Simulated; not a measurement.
{"title": "HF breaking the last Ge–Ge back bond of (*Ge)GeH₂F, with H₂O as the proton's relay, on Ge(111), with one H on each top Ge atom", "sort": "cleavage of the last back bond", "process": "chemical etching, by neutral molecules or atoms in a vacuum, with no ions, light or solvent", "equation": "(*Ge)GeH₂F + HF(g) + H₂O(g) → *GeH + GeH₂F₂(g) + H₂O(g)", "notation": "A star marks an atom that is bound to the rest of the solid, a dot a dangling bond, and (g) one molecule or atom in the gas.", "surface": "Ge(111), with one H on each top Ge atom. In place of one H, a further Ge atom with H, H and F was bound to the surface.", "molecules": ["HF, hydrogen fluoride", "H₂O, water"], "series": [{"series": "A molecule breaks one of a surface atom's bonds (the etchant: HF; the surface: Ge(111), with one H on each top Ge atom; the site: 1; the bond: to *Ge (a back bond); the atom's end groups: H₂F; the atom's bonds to the solid: 1; the added atom: Ge)", "what_changes": "the proton's relay", "here": "H₂O"}, {"series": "A molecule breaks one of a surface atom's bonds (the etchant: HF; the proton's relay: H₂O; the surface: Ge(111), with one H on each top Ge atom; the site: 1; the bond: to *Ge (a back bond); the atom's bonds to the solid: 1; the added atom: Ge)", "what_changes": "the atom's end groups", "here": "H₂F"}], "method": {"slab": "The slab was cut from the bulk crystal, with 3 bilayers and an H-capped back. The lowest bilayer and its H are held. For this record DFT relaxed all but the 27 held atoms of the slab's 75 (Ge₅₅H₁₉F), in a periodic cell of 12.00 by 12.00 Å at 120° (1.25 nm²) that is 27.5 Å high. The cell's sides and the held atoms' places were set beforehand, with our DFT code, another plane-wave PAW code.", "dft": "Plane-wave PAW DFT in VASP 6.6.1, with a cutoff of 500 eV, a 2×2 mesh of k-points shifted from Γ by 0.5 and 0.5 of a step, Gaussian smearing of 0.01 eV and a dipole correction. Each gas is one molecule in a box, at the same cutoff. The PAW datasets are VASP's F_GW_new, Ge_GW, Ge_d, H_GW and O_GW_new, whose projectors are applied in real space on slabs. Of an element's two, the one with the d shell as valence is for its atoms in the bonds that the search named, those that leave, those bound to N, O or F before the step, and a gas's. Structures were converged on r²SCAN+rVV10's own forces, to 0.045 eV/Å unless a doubt says otherwise, by our optimiser, in which a learned potential only chooses the next point. Each energy is then a single point from a fresh start, with its total moment held at a whole number. Where a closed shell on a slab had orbitals that polarise easily, or a narrow gap, a start with opposed moments was tried too, and a triplet if that won, if the gap was narrow or, in r²SCAN+rVV10, if one atom had filled and empty levels close together. A molecule with a small gap was tried at other total moments. Other methods began from r²SCAN+rVV10's moments, and on a slab kept an open shell's total. The lowest state is given, and that search can miss a lower one. The values in HSE06-D3(BJ), rev-vdW-DF2 and RPBE are such single points on r²SCAN+rVV10's structures, and not those methods' own minima or saddles. RPBE has no dispersion term, so can put a state that dispersion binds, as it does a large adsorbed molecule, far too high. Short launches in RPBE start each run, seed its spins, and print the charges of r²SCAN+rVV10's orbitals, which they then hold still. Their energies and forces, of which VASP can warn, aren't used. HSE06's exact exchange is on VASP's coarser grid (PRECFOCK = Fast), which by an estimate puts about 1% of such cases off by 0.02 to 0.05 eV, or over 10% of a small value.", "search": "Paths were searched with the potential PET-MAD (PET-MAD-S 1.6, learned from r²SCAN without spin), with D3(BJ) added. From 1 choice of reacting atoms it relaxed 179 poses with the bonds half made, tried to climb from 30 of them to saddles, and drove the bonds from 16 other starts, and found 40 paths, repeats included. 4 of the lowest paths were then tried in DFT. The record gives one that runs downhill from the gas if there is one, and otherwise the lowest, preferring those without side reactions. Each saddle has a negative curvature in DFT, and was followed down on both sides. A lower path, or another reaction altogether, may exist. Any barrier between the gas and the path's start wasn't searched for in DFT. Beside those counts, a second search from 40 new starts, with another learned potential, offered DFT two further paths. The lowest product was also sought by a second search, from new starts.", "clusters": "A value “on a cluster” is the slab's in HSE06-D3(BJ), plus the named method's less HSE06-D3(BJ)'s on H14F2Ge5O, which is cut from each structure around the reacting atoms, with H on its 9 cut bonds. A gas is its own cluster. Those runs are PySCF's, all-electron and scalar-relativistic (X2C), with density fitting and no counterpoise correction. The functionals are in x2c-TZVPPall with added diffuse functions, and the VV10 and rVV10 terms are evaluated on densities that were converged without them. Whatever the cluster leaves out, such as most of a molecule's binding by dispersion, stays the hybrid's. In six steps of deposition, ωB97M-V's values on a cluster lay a mean 0.07 eV (6%) from its values on the whole slab in our DFT code, mostly binding more, and 0.19 eV (25%) for one adsorption.", "zero_point_terms": "They are harmonic, from the vibrations of 13 atoms at and around the reacting bonds, with all the others held. DFT's are from central differences of 0.03 Å, which soften the turning of an X–H, so that a free H₂'s or HF's reads up to about 200i cm⁻¹. "}, "known_errors": ["Where 17 saddles from the same search were set against experiments, mostly for small molecules on silicon and metals, r²SCAN+rVV10's energy from the gas was off by 0.38 eV on average (70% of their mean size), and too low in 16. Against seven measured activation energies of eliminations from silanes, halodisilanes and germanes in the gas, r²SCAN+rVV10 with zero-point terms was off by 0.18 eV on average (8%), and missed our mark on the changes between like reactions (0.28 eV off, or about 100% of their mean size). On those molecules ωB97M-V (7%) and CCSD(T) (5%) met our marks. The highest step of one atom's removal didn't predict the measured activation energies of eight whole etches of Si and SiO₂, and missed our mark. Three of those, all by halogens or their atoms, had a stage for which no path to a stable product was found, and the other five were off by 0.8 eV on average (about 80%). These checks, and any counts of repeated searches, are from calculations in our DFT code, another code. The quickest 26 of 28 steps that were searched afresh in both codes had the same sort of outcome, though in one a search found only a part of the path. Their r²SCAN+rVV10 barriers and other energies differed by a mean 0.018 eV (under 2%), and by at most 0.05 eV but for two reaction energies (0.13 and 0.28 eV), whose searches probably found different products. The other 2 weren't compared.", "In a random 44 steps with a whole barrier, a harder search from another seed moved that by a mean 0.04 eV (3%), and lowered no highest saddle by over 0.05 eV, but in two it found only a barrier 0.3 or 0.5 eV (5 or 48%) higher. Of eight with a partial or stray path, it lowered one by 1.05 eV (75% of those barriers' mean). Of 11 with no barrier, it gave a saddle in one. ", "Energies are electronic ones, extrapolated to no smearing, with no zero-point, thermal or entropy terms and no spin–orbit coupling. They hold for this slab and coverage, and the slab's size wasn't varied for this case."], "doubts": ["Some of these results are doubtful; see the notes after them."], "reacting_bonds": {"mechanism_searched": "The reacting Ge atom gains F, and the Ge atom from which it parts gains H. The proton goes by way of H₂O, which takes it and gives up one of its own.", "site_and_mechanism": "by a relay", "bonds_to_form": ["Ge72–F76", "O78–H77", "Ge46–H79"], "bonds_to_break": ["F76–H77", "O78–H79", "Ge72–Ge46"]}, "outcome": "One saddle was found on the path.", "values": [{"quantity": "barrier, for a part of the step", "definition": "The energy of the saddle less that of the adsorbed complex. The path itself starts 0.35 eV above the latter, and no barrier between those two was calculated.", "eV": {"r²SCAN+rVV10": 1.57, "HSE06-D3(BJ)": 1.59, "rev-vdW-DF2": 1.41, "RPBE": 1.43, "ωB97M-V on a cluster": 1.57}, "agreement": "The slab's 3 methods with dispersion span 0.18 eV, or 11% of r²SCAN+rVV10's value.", "zero_point_term_to_add_eV": {"r²SCAN+rVV10": 0.02}}, {"quantity": "saddle's energy from the gas, for a part of the step", "definition": "The energy of the saddle less that of the reactants apart. It's negative where the saddle lies below the gas's level.", "eV": {"r²SCAN+rVV10": 0.55, "HSE06-D3(BJ)": 0.68, "rev-vdW-DF2": 0.49, "RPBE": 1.09, "ωB97M-V on a cluster": 0.7}, "agreement": "The slab's 3 methods with dispersion agree on the sign, and span 0.19 eV, or 35% of r²SCAN+rVV10's value. RPBE, without dispersion, has the same sign as r²SCAN+rVV10.", "zero_point_term_to_add_eV": {"r²SCAN+rVV10": 0.17}}, {"quantity": "reverse barrier, for a part of the step", "definition": "The energy of the saddle less that of the path's end.", "eV": {"r²SCAN+rVV10": 1.1, "HSE06-D3(BJ)": 1.09, "rev-vdW-DF2": 0.94, "RPBE": 1.19, "ωB97M-V on a cluster": 1.26}, "agreement": "The slab's 3 methods with dispersion span 0.16 eV, or 15% of r²SCAN+rVV10's value.", "zero_point_term_to_add_eV": {"r²SCAN+rVV10": 0.09}}, {"quantity": "adsorption energy", "definition": "The energy of the adsorbed complex less that of the reactants apart. It's negative where the gas binds, before it reacts. Only places near the reacting sites were searched.", "eV": {"r²SCAN+rVV10": -1.01, "HSE06-D3(BJ)": -0.91, "rev-vdW-DF2": -0.92, "RPBE": -0.35, "ωB97M-V on a cluster": -0.86}, "agreement": "The slab's 3 methods with dispersion agree on the sign, and span 0.10 eV, or 10% of r²SCAN+rVV10's value. RPBE, without dispersion, has the same sign as r²SCAN+rVV10.", "zero_point_term_to_add_eV": {"r²SCAN+rVV10": 0.16}}, {"quantity": "reaction energy", "definition": "The energy of the products apart less that of the reactants apart. It's negative where the step releases energy. The surface after was relaxed from this path's end, and may not be in its lowest form.", "eV": {"r²SCAN+rVV10": -0.04, "HSE06-D3(BJ)": 0.15, "rev-vdW-DF2": 0.01, "RPBE": -0.25, "ωB97M-V on a cluster": -0.01}, "agreement": "The slab's 3 methods with dispersion disagree on the sign, and span 0.19 eV. RPBE, without dispersion, has the same sign as r²SCAN+rVV10.", "zero_point_term_to_add_eV": {"r²SCAN+rVV10": 0.0}}, {"quantity": "reaction energy before anything leaves", "definition": "The energy of the path's end less that of the reactants apart.", "eV": {"r²SCAN+rVV10": -0.54, "HSE06-D3(BJ)": -0.41, "rev-vdW-DF2": -0.44, "RPBE": -0.1, "ωB97M-V on a cluster": -0.56}, "agreement": "The slab's 3 methods with dispersion agree on the sign, and span 0.13 eV, or 24% of r²SCAN+rVV10's value. RPBE, without dispersion, has the same sign as r²SCAN+rVV10.", "zero_point_term_to_add_eV": {"r²SCAN+rVV10": 0.08}}, {"quantity": "desorption energy of what leaves", "definition": "The energy of the products apart less that of the path's end. It includes the surface's relaxation afterwards, and no barrier to it was searched for.", "eV": {"r²SCAN+rVV10": 0.5, "HSE06-D3(BJ)": 0.56, "rev-vdW-DF2": 0.45, "RPBE": -0.15, "ωB97M-V on a cluster": 0.55}, "agreement": "The slab's 3 methods with dispersion agree on the sign, and span 0.11 eV, or 22% of r²SCAN+rVV10's value. RPBE, without dispersion, has the opposite sign to r²SCAN+rVV10.", "zero_point_term_to_add_eV": {"r²SCAN+rVV10": -0.08}}], "notes": ["Where two minima follow each other on the path, the saddle between them wasn't located. They can differ in conformation or in bonding.", "A separate search over sites and conformers found no product of this equation alone that lies more than 0.05 eV below this path's.", "No rate is given, since the barrier or the vibrations that were calculated don't support one."], "states": {"about": "All of these are r²SCAN+rVV10's, unless a key names another method. An atom's number is its place in the cell, and a bonded neighbour is any atom within about 1.3 times the sum of the covalent radii, which at a saddle can be a mere contact. Energies count from the surface before the step, with any arriving gas far away. An imaginary wavenumber is from DFT's curvature along a direction that the optimiser's model gave, so its size is roughly a lower limit. Stiff vibrations are the harmonic ones above 1300 cm⁻¹, of the atoms around the reacting bonds alone. A slab's gap and edges are those of the whole thin slab at its k-points, surface states and underside included, so they aren't the material's own. Those points omit Γ, so they can overstate even the slab's gap, and serve only to compare states. Where a molecule has no bound empty level, its LUMO is a state of its box. The dipole is the whole cell's, and is positive where its positive end is on top. Bader's charges are left out where their basins were doubtful, and on a slab with covalent bonds between like atoms, where their signs can mislead. Hirshfeld's are on another scale, and are usually several times smaller. ", "in_order": [{"state": "the surface before the step", "is": "a minimum", "lengths_Å": {"Ge72–Ge46": 2.42}, "stiff_vibrations_per_cm": [2101, 2124], "bonded_neighbours_Å": {"Ge46": "Ge72 2.42, Ge40 2.44, Ge39 2.44, Ge37 2.45", "Ge72": "H74 1.53, H73 1.53, F75 1.76, Ge46 2.42"}, "hirshfeld_charges_e": {"Ge46": 0.0, "Ge72": 0.31}, "gap_eV": {"r²SCAN+rVV10": 1.49, "HSE06-D3(BJ)": 1.82}, "band_edges_from_the_vacuum_eV": {"r²SCAN+rVV10": {"highest_filled": -4.82, "lowest_empty": -3.34}, "HSE06-D3(BJ)": {"highest_filled": -5.0, "lowest_empty": -3.18}}, "dipole_e_Å": -0.09}, {"state": "the first arriving gas", "is": "a molecule of HF", "lengths_Å": {"F76–H77": 0.92}, "stiff_vibrations_per_cm": [4055], "bonded_neighbours_Å": {"F76": "H77 0.92", "H77": "F76 0.92"}, "hirshfeld_charges_e": {"F76": -0.22, "H77": 0.22}, "homo_lumo_gap_eV": {"r²SCAN+rVV10": 9.72, "HSE06-D3(BJ)": 10.73}}, {"state": "the second arriving gas", "is": "a molecule of H₂O", "lengths_Å": {"O78–H79": 0.96}, "stiff_vibrations_per_cm": [1629, 3778, 3882], "bonded_neighbours_Å": {"O78": "H79 0.96, H80 0.96", "H79": "O78 0.96"}, "hirshfeld_charges_e": {"O78": -0.31, "H79": 0.15}, "homo_lumo_gap_eV": {"r²SCAN+rVV10": 7.19, "HSE06-D3(BJ)": 7.95}}, {"state": "the adsorbed complex", "is": "a minimum off the path, the lowest that was found with the gas whole, which may lie at another site", "energy_eV": -1.01, "lengths_Å": {"O78–H77": 1.55, "F76–H77": 0.97, "O78–H79": 0.97, "H79–F75": 1.77, "F76–Ge47": 3.21}, "stiff_vibrations_per_cm": [1636, 2105, 2130, 3082, 3598, 3810], "bonded_neighbours_Å": {"Ge47": "H64 1.54, Ge37 2.44, Ge41 2.44, Ge38 2.44", "F75": "Ge72 1.79", "F76": "H77 0.97", "H77": "F76 0.97", "O78": "H80 0.96, H79 0.97", "H79": "O78 0.97"}, "hirshfeld_charges_e": {"Ge47": 0.06, "F75": -0.21, "F76": -0.22, "H77": 0.12, "O78": -0.22, "H79": 0.13}, "gap_eV": {"r²SCAN+rVV10": 1.48, "HSE06-D3(BJ)": 1.81}, "dipole_e_Å": -0.11}, {"state": "the path's start", "is": "a minimum", "energy_eV": -0.67, "lengths_Å": {"Ge72–F76": 2.94, "O78–H77": 1.58, "Ge46–H79": 6.18, "F76–H77": 0.96, "O78–H79": 0.97, "Ge72–Ge46": 2.42}}, {"state": "intermediate 1", "is": "a minimum", "energy_eV": 0.43, "lengths_Å": {"Ge72–F76": 1.87, "O78–H77": 1.09, "Ge46–H79": 3.82, "F76–H77": 1.29, "O78–H79": 1.0, "Ge72–Ge46": 2.77}}, {"state": "the saddle", "is": "a saddle", "energy_eV": 0.55, "lengths_Å": {"Ge72–F76": 1.81, "O78–H77": 1.04, "Ge46–H79": 2.73, "F76–H77": 1.41, "O78–H79": 0.99, "Ge72–Ge46": 3.32}, "angles_deg": {"H77–F76–Ge72": 128, "Ge46–Ge72–F76": 85, "F76–H77–O78": 173, "H79–O78–H77": 104, "O78–H79–Ge46": 125, "Ge72–Ge46–H79": 80}, "imaginary_wavenumber_per_cm": 210, "stiff_vibrations_per_cm": [1620, 1660, 2195, 2256, 2537, 2834, 3358], "bonded_neighbours_Å": {"Ge46": "Ge39 2.47, Ge40 2.48, Ge37 2.49", "Ge72": "H74 1.51, H73 1.51, F75 1.74, F76 1.81", "F76": "Ge72 1.81", "H77": "O78 1.04", "O78": "H79 0.99, H80 1.02, H77 1.04", "H79": "O78 0.99"}, "hirshfeld_charges_e": {"Ge46": -0.11, "Ge72": 0.48, "F76": -0.17, "H77": 0.14, "O78": -0.08, "H79": 0.16}, "gap_eV": {"r²SCAN+rVV10": 1.44, "HSE06-D3(BJ)": 1.77}, "dipole_e_Å": 0.04}, {"state": "the path's end", "is": "a minimum", "energy_eV": -0.54, "lengths_Å": {"Ge72–F76": 1.75, "O78–H77": 0.97, "Ge46–H79": 1.54, "F76–H77": 1.92, "O78–H79": 2.62, "Ge72–Ge46": 3.91}, "stiff_vibrations_per_cm": [1641, 2060, 2184, 2222, 3688, 3831], "bonded_neighbours_Å": {"Ge46": "H79 1.54, Ge40 2.43, Ge39 2.43, Ge37 2.44", "Ge72": "H73 1.51, H74 1.52, F75 1.73, F76 1.75", "F76": "Ge72 1.75", "H77": "O78 0.97", "O78": "H80 0.96, H77 0.97", "H79": "Ge46 1.54"}, "hirshfeld_charges_e": {"Ge46": 0.06, "Ge72": 0.51, "F76": -0.21, "H77": 0.12, "O78": -0.29, "H79": -0.06}, "gap_eV": {"r²SCAN+rVV10": 1.48, "HSE06-D3(BJ)": 1.82}, "dipole_e_Å": -0.24}, {"state": "the surface after the step", "is": "a minimum", "lengths_Å": {"Ge46–H79": 1.54}, "stiff_vibrations_per_cm": [2037], "bonded_neighbours_Å": {"Ge46": "H79 1.54, Ge39 2.44, Ge40 2.44, Ge37 2.44", "H79": "Ge46 1.54"}, "hirshfeld_charges_e": {"Ge46": 0.05, "H79": -0.06}, "gap_eV": {"r²SCAN+rVV10": 1.49, "HSE06-D3(BJ)": 1.82}, "band_edges_from_the_vacuum_eV": {"r²SCAN+rVV10": {"highest_filled": -4.69, "lowest_empty": -3.2}, "HSE06-D3(BJ)": {"highest_filled": -4.87, "lowest_empty": -3.06}}, "dipole_e_Å": 0.0}, {"state": "the first leaving gas", "is": "a molecule of GeH₂F₂", "lengths_Å": {"Ge72–F76": 1.73}, "stiff_vibrations_per_cm": [2182, 2206], "bonded_neighbours_Å": {"Ge72": "H74 1.52, H73 1.52, F75 1.73, F76 1.73", "F76": "Ge72 1.73"}, "hirshfeld_charges_e": {"Ge72": 0.56, "F76": -0.25}, "homo_lumo_gap_eV": {"r²SCAN+rVV10": 8.14, "HSE06-D3(BJ)": 8.9}}, {"state": "the second leaving gas", "is": "a molecule of H₂O", "lengths_Å": {"O78–H77": 0.96}, "stiff_vibrations_per_cm": [1631, 3777, 3881], "bonded_neighbours_Å": {"H77": "O78 0.96", "O78": "H80 0.96, H77 0.96"}, "hirshfeld_charges_e": {"H77": 0.15, "O78": -0.31}, "homo_lumo_gap_eV": {"r²SCAN+rVV10": 7.2, "HSE06-D3(BJ)": 7.95}}]}, "structures": {"about": "Positions in Å of the reacting groups and the atoms that hold them, with the vacuum along +z. The minima and saddles are r²SCAN+rVV10's. The slab is periodic in its plane, so two bonded atoms may be printed a cell apart.", "the path's start": "Ge37 2.01 8.08 14.04; Ge39 4.01 4.62 14.06; Ge40 6.01 8.08 14.15; Ge46 3.99 6.93 14.89; Ge72 3.57 6.63 17.26; H73 2.24 5.87 17.39; H74 3.60 7.83 18.19; F75 4.75 5.46 17.82; F76 6.09 8.12 17.50; H77 6.85 8.65 17.76; O78 8.05 9.61 18.13; H79 8.90 9.34 17.76; H80 7.88 10.48 17.74", "the saddle": "Ge37 2.10 8.02 14.10; Ge39 4.00 4.71 14.10; Ge40 5.90 8.01 14.04; Ge46 4.02 6.91 15.24; Ge72 2.32 7.24 18.07; H73 2.37 5.76 17.75; H74 1.89 8.39 17.20; F75 1.43 7.38 19.55; F76 3.91 7.73 18.78; H77 5.08 8.13 18.11; O78 5.99 8.31 17.63; H79 6.04 7.62 16.93; H80 5.95 9.19 17.12", "the path's end": "Ge37 2.01 8.08 14.08; Ge39 4.01 4.61 14.04; Ge40 6.02 8.09 14.09; Ge46 4.02 6.91 14.83; Ge72 2.17 6.83 18.27; H73 2.02 5.54 17.48; H74 2.12 8.20 17.63; F75 1.02 6.79 19.55; F76 3.69 6.71 19.13; H77 5.19 7.67 18.41; O78 5.71 8.24 17.83; H79 4.04 6.85 16.37; H80 6.13 8.87 18.43"}, "notes_on_the_results": {"doubts": ["F76–H77 parted between the path's start and intermediate 1, where no saddle was located, so the saddles given are those of other parts of the step.", "Intermediate 1 lies 1.09 eV above the path's start. No path up to it was converged, so a higher saddle may lie there."]}, "run_times": ["relaxations with the learned potential PET-MAD and D3(BJ) (75 atoms): 56 s on 8 vCPUs (AMD EPYC).", "search for the step's paths with the learned potential PET-MAD and D3(BJ) (80 atoms): 2,498 s on 16 vCPUs (AMD EPYC).", "starts for a second search with the learned potential PET-MAD and D3(BJ) (80 atoms): 249 s on 8 vCPUs (Intel Xeon).", "searches for saddles and their ends with a learned potential, and not DFT (80 atoms): 85 s on one shared H100.", "single points on a second search's paths with the learned potential PET-MAD and D3(BJ) (80 atoms): 57 s on 4 vCPUs (Intel Xeon).", "search for the lowest product with the learned potential PET-MAD and D3(BJ), 2 runs (77 to 80 atoms): 94 to 103 s each on 16 vCPUs (AMD EPYC).", "first guesses at the step's saddles with the learned potential PET-MAD and D3(BJ) (77 atoms): 319 s on 16 vCPUs (AMD EPYC).", "relaxations with a learned potential, and not DFT (72 atoms): 19 s on one shared H100.", "checks of the proposed structures with the learned potential PET-MAD and D3(BJ) (77 atoms): 33 s on 8 vCPUs (Intel Xeon).", "single points of a molecule or a capped cluster in HSE06-D3(BJ), ωB97M-V, r²SCAN+rVV10, in a triple-zeta basis, in PySCF, 6 runs (2 to 17 atoms): 10 to 144 s each on 8 vCPUs (AMD EPYC).", "single points of a molecule or a capped cluster in HSE06-D3(BJ), ωB97M-V, r²SCAN+rVV10, in a triple-zeta basis, in PySCF, 3 runs (22 atoms): 158 to 165 s each on 16 vCPUs (AMD EPYC)."]}